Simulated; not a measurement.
{"formula": "BaLaAu3", "space_group": "Cmcm", "property": "orbital make-up of the electronic states", "method": {"name": "r²SCAN, with Löwdin's projections of the states", "program": "our DFT code", "known_error": "In our tests on 61 crystals, our DFT code and VASP agreed within 0.05 eV on a centre and 1 point on a share nine times in ten, but another choice of orbitals often changes a share by 10 to 60% of itself, and typically moves a centre by 0.1 eV, or by 0.3 for an early metal's d and 0.7 for a metal's p."}, "notes": ["Our DFT code projects the states on free atoms' orbitals, made orthogonal by Löwdin's method, and our own script averages over energy, so counts and shares are approximate.", "A shell's centre is the mean energy of the middle 80% of its filled states, over all its element's atoms, and its marks are the means around their 10% and 90% points. Its count includes its share of the bonds, so a formally empty shell has one too.", "Energies are from the Fermi level, and states are counted down to −12 eV, or −17 for Ba 5p and La 5d. A shell may have gaps between its marks, so its centre is a mean and needn't be a level. Weight in a distant band can pull a mark far out, and the centre too.", "Densities of states are of both spins, and are converged to about 5%, except beside narrow peaks and in dips. Those at the Fermi level are averaged over about 0.1 eV, so beside a steep edge they take in its tail.", "The rest of the states lies in shells that aren't named, such as most elements' outer s, or in no orbital, as between the atoms. Most metals' empty p shells aren't projected on, so their neighbours' counts and shares take in part of that weight.", "The empty d shell of Ba is projected on for the shares, and not for the counts.", "The d shells of Ba and La are wide enough to take in part of the neighbours' states, so their weight in the filled states and at the Fermi level can be too high.", "The f shell of La is empty in the free atom, so its count is mixed in from other states, and its weight in the filled states and at the Fermi level depends much on the projection.", "These states are calculated without spin–orbit coupling, which would split Au 5d and Ba 5p."], "values": {"filled_shells": {"Ba 5p": {"electrons_per_atom": 6.0, "centre_eV": -13.95, "lower_mark_eV": -14.1, "upper_mark_eV": -13.7}, "La 5d": {"electrons_per_atom": 2.2, "centre_eV": -2.55, "lower_mark_eV": -5.6, "upper_mark_eV": -0.2}, "La 4f": {"electrons_per_atom": 0.2, "centre_eV": -2.58, "lower_mark_eV": -5.4, "upper_mark_eV": -0.2}, "Au 5d": {"electrons_per_atom": 9.7, "centre_eV": -4.72, "lower_mark_eV": -5.6, "upper_mark_eV": -3.6}}, "states_at_the_fermi_level_per_eV_per_atom": 0.52, "mean_states_per_eV_per_atom_in_ranges_from_the_fermi_level": {"−1.5 to 0 eV": 0.36, "−0.3 to 0 eV": 0.52, "0 to 0.3 eV": 0.72, "0 to 1.5 eV": 0.86}, "shares_at_the_fermi_level_percent": {"La 5d": 41, "Ba 5d": 19, "Au 5d": 5, "La 4f": 4, "the rest": 30}, "states_at_the_fermi_level_per_eV_per_atom_of_its_element": {"Ba 5d": 0.51, "La 5d": 1.08, "La 4f": 0.1, "Au 5d": 0.046}}, "structure": {"cell": {"a": 4.169, "b": 29.153, "c": 4.664}, "sites": [["Ba", "4c", 0, 0.0722, 0.25], ["La", "4c", 0, 0.7976, 0.25], ["Au", "4c", 0, 0.3765, 0.25], ["Au", "4c", 0, 0.4732, 0.25], ["Au", "4c", 0, 0.6882, 0.25]], "relaxed_in": "r²SCAN", "starting_structure": "a calculated one from the Alexandria database"}, "ground_state": {"method": "r²SCAN", "program": "our DFT code", "energy_above_hull_meV_per_atom": 1, "magnetic_order": "none"}, "notes_on_the_results": {"notes": ["Within 1.5 eV of the Fermi level the density of states, per eV and atom and averaged over about 0.1 eV, is highest (1.21) at the upper end of that range. Within 1.5 eV of the Fermi level it is lowest (0.16) at the lower end of that range."]}, "run_times": {"this_property": ["Our DFT code, r²SCAN single point with density of states, 2 runs (10 atoms, 648 k-points, 3,584-point k-mesh for the density of states): 90 to 92 s each on 16 vCPUs (AMD EPYC).", "Of these, the runs added for the analysis of the shells (methods run: r²SCAN) used 25 vCPU-minutes.", "Of these, the runs added for the analysis of the Fermi level (methods run: r²SCAN) used 24 vCPU-minutes.", "A calculation may also rest on runs that weren't added for it."]}}